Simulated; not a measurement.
{"formula": "NaLaI4", "space_group": "P2/m", "property": "effective masses", "method": {"name": "r²SCAN+rVV10 without spin–orbit coupling or phonons, as the bare bands' conductivity masses, averaged over each edge's carriers at 300 K", "program": "The DFT code and BoltzTraP2 26.3.1", "known_error": "In our tests against HSE06 with spin–orbit coupling, r²SCAN's mean masses were 8% off for the electrons of 12 semiconductors and 13% off for the holes of nine, which were mostly too light."}, "notes": ["The layers lie in the bc plane.", "A carrier's mass is the harmonic mean over directions.", "The distance to the next band is the least at one k-point, among the states within 0.1 eV of the edge.", "Spin–orbit coupling on its heavy atoms can change the masses markedly.", "The remaining notes are on the crystal's structure and ground state.", "The gap of a halide in r²SCAN+rVV10 is typically 25 to 35% too narrow, by our tests.", "With spin–orbit coupling a gap in r²SCAN+rVV10 is usually too narrow, so it needn't be nearer the real one than the gap without."], "values": {"electron_mass_mₑ": 2.3, "electron_masses_by_direction_mₑ": {"along b": 0.89, "at 15° from the normal to the bc plane": 8.1, "at 15° from c": 24}, "electron_mass_within_layers_mₑ": 1.7, "electron_density_of_states_mass_mₑ": 3.5, "effective_density_of_conduction_states_at_300_K_per_cm3": 1.6e+20, "conduction_bottom_at": "Γ", "distance_to_the_next_conduction_band_eV": 0.33, "hole_mass_mₑ": 1.3, "hole_masses_by_direction_mₑ": {"at 5° from the normal to the bc plane": 0.63, "along b": 2.3, "at 5° from c": 3.1}, "hole_mass_within_layers_mₑ": 2.6, "hole_density_of_states_mass_mₑ": 1.6, "effective_density_of_valence_states_at_300_K_per_cm3": 5.2e+19, "valence_top_at": "Γ", "distance_to_the_next_valence_band_eV": 0.1}, "structure": {"cell": {"a": 6.967, "b": 4.631, "c": 7.802, "beta": 91.31}, "sites": [["Na", "1a", 0, 0, 0], ["La", "1f", 0, 0.5, 0.5], ["I", "2m", 0.2633, 0, 0.6658], ["I", "2n", 0.2514, 0.5, 0.1735]], "relaxed_in": "r²SCAN+rVV10", "starting_structure": "a calculated one from the Alexandria database"}, "ground_state": {"method": "r²SCAN+rVV10", "program": "dft", "energy_above_hull_meV_per_atom": 57, "magnetic_order": "none"}, "run_times": {"this_property": ["r²SCAN+rVV10 single point with band energies (6 atoms, 48 k-points, bands at 70 k-points): 23 s on 4 vCPUs (Intel Xeon).", "r²SCAN+rVV10 single point with band energies, 4 runs (6 atoms, 48 k-points): from 5 s to 15 s (both of those: bands at 320 k-points) on 16 vCPUs, summing to 41 s.", "BoltzTraP2, band interpolation and Boltzmann transport (6 atoms, 8 bands, 582 irreducible k-points): 7 s on 4 vCPUs (AMD EPYC).", "Together these used 13 vCPU-minutes."]}}